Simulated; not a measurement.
{"film": "amorphous In–Ga–Zn oxide (In:Ga:Zn = 1:1:4)", "defect": "one F in place of an O", "series": "F atoms in place of O in amorphous In–Ga–Zn oxide (In:Ga:Zn = 1:1:4), from site to site", "method": "Plane-wave PAW DFT in our DFT code, at the one k-point (¼, ¼, ¼) and at the film's own fixed lattice. r²SCAN found the structures, with the middle of a smooth cutoff at 330 eV in the searches and then at 540 eV. HSE06, DD-PBE0 and HISS are single points at those structures, at 510 eV. DD-PBE0 has 1/ε∞ = 0.272 of exact exchange, by the film's calculated ε∞, and HISS is a double range-separated hybrid. An even number of electrons was relaxed without spin, and then tested for a lower magnetic state in r²SCAN, but not in the hybrids. \"HSE06, relaxed\" is no single point, but has each structure converged again in HSE06. At each charge DFT relaxed starting structures about the site. Where a first round of those gave a form of the wanted sort, with an even number of electrons, a learned potential proposed more. The lowest form of that sort was taken, which needn't be the lowest in the cell. Where hops were searched, it then settled, step by step, into any lower minimum that it reaches with its charge kept, either over less than 0.2 eV or, if that minimum is no hop away, by a way no higher than its lowest hop. The film wasn't annealed about it. At +1 it's the ion F⁻ at the chosen O's site, or within 2.5 Å of it. At −1, r²SCAN searched for a form that traps two further electrons on metals, of which one lies within 4.2 Å of that site or of the ion. Where there is none, or the level (+1/−1) lies over the conduction edge, it's a shallow donor as far as this search shows, and any such trap is at most metastable. Its starts had the ion at or beside its site, so that form and level are for an ion that has had no time to diffuse away. Parting into a neutral vacancy and a distant ion is often lower, and is estimated apart, where both were calculated. That adds the vacancy's formation energy to that of the added ion that is its cell's lowest in r²SCAN, with no interaction or barrier. Charge 0 wasn't searched, since all three traps of one electron that we tested gave it to the band in a larger cell. A formation energy has the Fermi level at the same method's conduction edge, counts F from ½F₂ and O from ½O₂ at rest, and has Kumagai and Oba's correction for a charge's images. A level (q/q′) is the Fermi level at which those charges' lowest forms tie. Unless they say otherwise, levels are counted from the same method's conduction edge in the perfect cell, with its atoms at rest, so a positive one is in the band. The valence edge is that cell's highest filled level, and a level under it means that the holes would rather be in the band. Two charges' forms may lie at different places, and what is calculated from both then includes the energy of that move. The edges are from a 2×2×2 mesh through Γ. Electrons that spread over more than a quarter of the atoms are the band's, and give no value. Atoms' charges and spins, lengths and harmonic wavenumbers are r²SCAN's, the last with all but the defect's own atoms held. A free energy adds the ideal gases, those atoms' modes and an O₂'s spin states, less the chosen O's three modes for each O of the film that those atoms include or replace, and no other change in the film's vibrations or edges. To see whether the glass itself had relaxed, each of r²SCAN's forms was undone and relaxed, which can miss a gain. A form one hop away wasn't, and may include one. It's the end of a hop that was recorded, and others may end lower. In, Ga and Zn count as bonded to O, F or N within 2.65, 2.35 and 2.5 Å, and to Cl within 0.35 more. Two anions are bonded within 2.1 Å, or 2.3 with Cl. A metal's count of O leaves out an added O₂. Its bond to O is broken or made if it passes that length by 0.15 Å on both sides. Coordinates are in Å from the middle of the defect's anions, or from the O that has most of a lone hole, as are a form's distances to the chosen site and to other forms. The film's change leaves out any atom that is added or taken out, with its bonds.", "film's_making": "The film is modelled by 6 cubic, periodic and stoichiometric cells of 156 atoms, with no surface and no hydrogen of their own. A learned potential cooled each from a melt, at 10 K/ps from 1,900 to 700 K, at no pressure. 2 more of this film's cells were dropped for beginning to crystallise. r²SCAN relaxed the cells to zero pressure, though a cube keeps a shear stress of about 1 GPa, and aged them: it put a vacancy (neutral, and +2) or a proton at each O, or a hydride beside each metal atom, relaxed, undid that and relaxed again, and kept any form that was over 0.04 eV lower with no O–O or metal–metal bond. A wider search can still find lower ones. A sputtered or ALD film isn't made so, and its structure may differ.", "known_errors": "At 30 sites of ten such defects in three compositions, r²SCAN's search was repeated with up to twice the starts and other random shakes. Of their 55 forms, 51 kept their energy within 0.05 eV. The other four differed by 0.3 to 0.5 eV (20 to 35% of r²SCAN's mean gap), two each way, so a search can miss a lower form. The two that fell were among the five traps beside F or Cl, so the level (+1/−1) may well be too high, there by 0.15 eV. In cells four times as large, relaxed again in r²SCAN at the lower cutoff and with no new search, 55 formation energies moved by 0.13 eV, and 39 levels by 0.12 (root mean squares; both about 9% of that gap). Those of charged added O, of two holes and of two trapped electrons moved by up to 0.5. At the same structures, 16 r²SCAN levels differed in VASP by 0.04 eV, and 47 formation energies by 0.08 (root mean squares; 3 and 6% of that gap). From each method's conduction edge, 27 two-electron levels of added O, and of N, F or Cl in an O's place, lay on average 0.60 eV higher in r²SCAN than in the RPA with G₀W₀'s edge, and 0.42 higher in HSE06 (20 and 14% of G₀W₀'s gap). DD-PBE0's and HISS's differed from the RPA's by 2 and 4% of it (root mean squares).", "lab_check": "No energy or level of this defect in an amorphous film was compared with a measurement, so those and their trends with composition are unchecked. In crystals, the enthalpies of making ZnF₂ and GaF₃ from their metals' oxides and F₂, with O₂ given off, were compared with measured ones, at 298 K and with r²SCAN's harmonic modes. HSE06's were 2.5% off (0.05 eV for each F; a root mean square), within our bar of 0.2 eV, r²SCAN's and DD-PBE0's 3%, and HISS's 6%. In crystalline In₂O₃ and ZnO, r²SCAN's search found no form that traps further electrons. That agrees with measured films of In₂O₃ and (Mg,Zn)O, in which F is a shallow donor, though most of their F gives no carrier. HSE06's gap of amorphous InGaZnO₄ is 21% under measured ones, and DD-PBE0's and HISS's are 8 to 9% over.", "cell": {"atoms": "In12 Ga12 Zn48 O84", "side_Å": 12.55, "film's_density_g/cm³": 5.7}, "site": "cell 5, site 107 (InGaZn2), an O that was chosen at random, apart from its cell's others", "that_O_in_the_perfect_film": {"its_metals_(and_how_many_O_each_has)": "Ga at 1.84 Å (4 O), Zn at 1.99 Å (4 O), In at 2.18 Å (5 O), Zn at 2.25 Å (5 O)", "Bader_charge_e": -1.3, "electron's_potential_energy_over_the_mean_at_O_eV": -0.24, "atoms_within_3.5_Å_of_it_xyz": "O 0.00 0.00 0.00; Ga -0.35 1.80 -0.13; Zn 0.18 -0.40 1.94; In -0.92 -1.31 -1.48; Zn 2.16 -0.56 -0.21; O 0.95 -2.27 -1.07; O 2.13 -0.80 1.76; O -2.18 2.05 -0.10; O 2.61 1.21 -0.91; O 0.00 2.42 -1.86; O -0.59 -2.29 1.97; O 0.45 2.83 1.20; O -2.83 -0.48 -1.24; O -2.76 -0.15 1.75; Ga -3.23 0.58 0.16; O -0.58 -0.43 -3.30; O -0.58 0.76 3.26"}, "cell's_gap_eV": {"r²SCAN": 1.16, "HSE06": 2.33, "DD-PBE0": 3.24, "HISS": 3.21, "HSE06, relaxed": 2.36}, "calculated_static_permittivity_in_the_correction": 12.2, "charges": [{"charge": "+1", "starting_structures": "25", "it_is": "a fluoride ion", "its_anions": [{"atom": "F", "its_metals_(and_how_many_O_each_has)": "Ga at 1.90 Å (3 O), Zn at 2.13 Å (3 O), In at 2.44 Å (4 O)", "Bader_charge_e": -0.8}], "from_the_chosen_site_Å": 0.18, "film's_change": {"furthest_move": "Zn by 0.32 Å"}, "atoms_within_3.5_Å_xyz": "F 0.00 0.00 0.00; Ga -0.29 1.88 -0.15; Zn 0.40 -0.50 2.03; In -0.83 -1.60 -1.65; Zn 2.61 -0.73 -0.23; O 1.06 -2.31 -1.07; O -2.10 1.94 -0.15; O 2.26 -0.90 1.68; O -2.63 -0.72 -1.19; O 0.13 2.31 -1.89; O 0.61 2.70 1.20; O -0.44 -2.34 1.92; O 2.75 1.07 -0.95; Ga -3.09 0.43 0.12; O -2.62 -0.24 1.73; O -0.45 0.69 3.22; O -0.45 -0.57 -3.36", "its_own_atoms'_wavenumbers_cm⁻¹": [413, 258, 195], "formation_energy_eV": {"r²SCAN": -0.75, "HSE06": -0.51, "DD-PBE0": -0.13, "HISS": -0.19, "HSE06, relaxed": -0.49}, "of_which_the_images'_correction_in_r²SCAN_eV": 0.12, "to_add_for_a_free_energy_eV": {"against": "1 bar of F₂ and 0.2 bar of O₂", "100 °C": -0.07}}, {"charge": "−1", "starting_structures": "49, of which 14 shared their charge with a band, or had no bond to hold it", "it_is": "a fluoride ion, with two electrons trapped near it", "its_anions": [{"atom": "F", "its_metals_(and_how_many_O_each_has)": "Ga at 1.88 Å (3 O), Zn at 2.08 Å (3 O), In at 2.58 Å (4 O)", "Bader_charge_e": -0.81}], "trapped_electrons": {"of_the_highest_filled_level": "In with 4 O has 14% (and gains 0.44 e), In with 4 O has 8% (and gains 0.21 e)", "closest_of_those_metals": "In–In at 2.91 Å, against 3.27 in the perfect film"}, "from_the_chosen_site_Å": 0.26, "film's_change": {"furthest_move": "O by 0.35 Å"}, "atoms_within_3.5_Å_xyz": "F 0.00 0.00 0.00; Ga -0.34 1.83 -0.21; Zn 0.43 -0.55 1.96; In -0.91 -1.75 -1.67; Zn 2.50 -0.82 -0.40; O 1.27 -2.21 -1.27; O -2.15 1.88 -0.22; O 2.28 -0.94 1.58; O 0.55 2.67 1.15; O 0.08 2.26 -1.95; O 2.72 1.03 -1.02; O -0.41 -2.39 1.92; O -2.73 -0.35 1.56; Ga -3.16 0.35 -0.04; O -2.74 -0.64 -1.49; O -0.51 0.61 3.13", "its_own_atoms'_wavenumbers_cm⁻¹": [437, 256, 178], "trapped_electrons'_Kohn–Sham_level_from_the_conduction_edge_eV": {"r²SCAN": 0.46, "HSE06": 0.18, "DD-PBE0": -0.5, "HISS": 0.05, "HSE06, relaxed": -0.18}, "formation_energy_eV": {"r²SCAN": 0.21, "HSE06": 0.17, "DD-PBE0": -0.13, "HISS": 0.21, "HSE06, relaxed": 0.09}, "of_which_the_images'_correction_in_r²SCAN_eV": 0.09, "to_add_for_a_free_energy_eV": {"against": "1 bar of F₂ and 0.2 bar of O₂", "100 °C": -0.07}}], "between_the_charges'_forms_in_r²SCAN_Å": {"+1 and −1": 0.1}, "levels_from_the_conduction_edge_eV": {"(+1/−1)": {"r²SCAN": 0.48, "HSE06": 0.34, "DD-PBE0": 0.0, "HISS": 0.2, "HSE06, relaxed": 0.29}}, "stablest_of_these_charges_at_the_conduction_edge,_before_any_hop": {"r²SCAN": "+1", "HSE06": "+1", "DD-PBE0": "−1", "HISS": "+1", "HSE06, relaxed": "+1"}, "those_methods_agree_on_it": false, "formation_energy_of_this_site's_bare_vacancy,_before_any_settling_elsewhere,_by_charge_eV": {"+2": {"r²SCAN": 4.0, "HSE06": 4.26, "DD-PBE0": 5.08, "HISS": 5.3, "HSE06, relaxed": 4.27}, "0": {"r²SCAN": 4.0, "HSE06": 3.84, "DD-PBE0": 3.91, "HISS": 4.35, "HSE06, relaxed": 3.84}}, "energy_of_filling_it_from_½F₂,_with_electrons_at_the_conduction_edge_eV": {"from charge 0 to +1": {"r²SCAN": -4.74, "HSE06": -4.35, "DD-PBE0": -4.04, "HISS": -4.53, "HSE06, relaxed": -4.32}, "from charge +2 to +1": {"r²SCAN": -4.74, "HSE06": -4.77, "DD-PBE0": -5.21, "HISS": -5.48, "HSE06, relaxed": -4.76}}, "if_it_parts_into_that_vacancy_and_a_distant_ion": {"added_ions_compared_in_this_cell": 2, "formation_energy_of_the_lowest_at_−1_eV": {"r²SCAN": -3.38, "HSE06": -3.41, "DD-PBE0": -3.84, "HISS": -4.03, "HSE06, relaxed": -3.43}, "its_sum_with_the_neutral_vacancy's_eV": {"r²SCAN": 0.62, "HSE06": 0.44, "DD-PBE0": 0.07, "HISS": 0.32, "HSE06, relaxed": 0.41}, "that_sum_over_the_searched_form_at_−1_eV": {"r²SCAN": 0.4, "HSE06": 0.27, "DD-PBE0": 0.2, "HISS": 0.1, "HSE06, relaxed": 0.32}, "level_(+1/−1)_with_that_sum,_from_the_conduction_edge_eV": {"r²SCAN": 0.68, "HSE06": 0.47, "DD-PBE0": 0.1, "HISS": 0.25, "HSE06, relaxed": 0.45}}, "notes": ["At charge −1, in r²SCAN, HSE06, HISS and relaxed HSE06, the highest filled level lies over the conduction edge or within 0.3 eV of it, so in a larger cell the band may take its electrons.", "In r²SCAN, HSE06, HISS and relaxed HSE06 it's a shallow donor here, unless the ion can leave its site behind, and this form at −1 is at most metastable."], "note_on_the_runs": "A run of rough relaxations has up to four, with the time of all and the steps of the longest.", "run_times": ["rough r²SCAN relaxations of a search, in our DFT code, 24 runs (156 atoms): 75 to 1,368 s each on 4 vCPUs (AMD EPYC, Intel Xeon).", "relaxations with a learned potential, and not DFT, 2 runs (156 atoms): 5 s each on one shared H100.", "r²SCAN relaxation and single point, in our DFT code, 2 runs (156 atoms): 308 to 473 s each on 8 vCPUs (Intel Xeon).", "single points in HSE06, DD-PBE0, HISS, with the search for lower states, in our DFT code, 2 runs (156 atoms): 41 to 61 s each on one H100.", "HSE06 relaxation and single point, in our DFT code, 2 runs (156 atoms): 26 to 30 s each on one H100.", "r²SCAN force constants by finite differences, in our DFT code, 3 runs (156 atoms): 176 to 594 s each on 8 vCPUs (AMD EPYC, Intel Xeon).", "the molecule F₂ in each method, with its modes, in our DFT code (2 atoms): 183 s on 8 vCPUs (AMD EPYC).", "the molecule O₂ in each method, in our DFT code (2 atoms): 50 s on one H200.", "rough r²SCAN relaxations of a search, in our DFT code (156 atoms): 44 s on 8 vCPUs (AMD EPYC).", "r²SCAN relaxation and single point, in our DFT code (156 atoms): 14 s on one H200.", "single points in HSE06, DD-PBE0, HISS, with the search for lower states, in our DFT code (156 atoms): 47 s on one H200.", "HSE06 relaxation and single point, in our DFT code (156 atoms): 18 s on one H200.", "single points in r²SCAN, HSE06, DD-PBE0, HISS, with the search for lower states, in our DFT code (156 atoms): 105 s on one H200.", "single points in HSE06, with the search for lower states, in our DFT code (156 atoms): 33 s on one H200."]}